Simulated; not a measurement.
{"formula": "Sr3Au4Sb4", "space_group": "Immm", "property": "relaxed structure and formation energy", "method": {"name": "r²SCAN+rVV10", "program": "dft"}, "notes": ["A learned potential took the relaxation's first steps, and DFT finished it. No distortion of lower symmetry was looked for, except any that an order of spins or orbitals brings, so the crystal may be unstable against one.", "The values with spin–orbit coupling rest on a further run, with no atom moved. All the others leave it out.", "The hull is built from a list of measured and predicted phases of these elements, in the same method. Most of those were relaxed by a learned potential and then loosely by DFT, which in a few left the potential's cell as it was.", "In our tests the cohesive energies of 22 transition metals missed by 0.4 eV per atom on average, and a compound carries its elements' errors in proportion.", "The states at the Fermi level are averaged over about 0.1 eV.", "A label such as Sr1 counts that element's sites, in the structure's order.", "The formation energy is relative to fcc Sr (ferromagnetic in r²SCAN+rVV10, unlike the real metal; the moments lower that metal by about 8 meV per Sr atom), fcc Au and rhombohedral Sb.", "Our list of phases has no other structure of this formula, so none was compared."], "values": {"formation_energy_eV_per_atom": -0.727, "energy_above_hull_meV_per_atom": 100, "cohesive_energy_eV_per_atom": 3.66, "band_gap_eV": 0.0, "states_at_fermi_level_per_eV_per_atom": 0.29, "unenhanced_sommerfeld_coefficient_mJ_per_K2_per_mol_of_atoms": 0.67, "density_g_per_cm3": 8.59, "volume_Å3_per_atom": 27.01, "magnetic_order": "none", "formation_energy_with_spin_orbit_eV_per_atom": -0.731, "band_gap_with_spin_orbit_eV": 0.0, "states_at_fermi_level_with_spin_orbit_per_eV_per_atom": 0.29, "dimensions_of_bonding": 3, "is_polar": false, "nearest_neighbours_Å": {"Au–Sb": 2.65, "Au–Au": 2.68, "Sr–Au": 3.49}, "neighbours": {"Sr1": "8 Au at 3.50 Å and 4 Sb at 3.52 Å", "Sr2": "6 Au (4 at 3.49 and 2 at 3.53 Å) and 8 Sb (4 at 3.50, 2 at 3.74 and 2 at 3.88 Å)", "Au1": "1 Au at 2.68 Å, 2 Sb at 2.71 Å and 6 Sr (4 at 3.50 and 2 at 3.53 Å)", "Au2": "5 Sb (1 at 2.65, 2 at 2.86 and 2 at 2.89 Å) and 4 Sr at 3.49 Å", "Sb1": "4 Au (2 at 2.86 and 2 at 2.89 Å), 4 Sb at 3.23 Å and 4 Sr (2 at 3.74 and 2 at 3.88 Å) [distorted cuboctahedron]", "Sb2": "3 Au (1 at 2.65 and 2 at 2.71 Å) and 6 Sr (4 at 3.50 and 2 at 3.52 Å)"}, "lowest_mixture_of_other_formulas": [{"formula": "SrAuSb", "space_group": "P6_3/mmc", "share_of_atoms": 0.818, "formation_energy_eV_per_atom": -1.002}, {"formula": "AuSb2", "space_group": "Pa-3", "share_of_atoms": 0.136, "formation_energy_eV_per_atom": -0.055, "structure_is_from": "the Materials Project"}, {"formula": "Au", "share_of_atoms": 0.045}], "energy_above_that_mixture_meV_per_atom": 100}, "structure": {"cell": {"a": 4.47, "b": 4.671, "c": 28.467}, "sites": [["Sr", "2a", 0, 0, 0], ["Sr", "4j", 0.5, 0, 0.3571], ["Au", "4i", 0, 0, 0.4529], ["Au", "4j", 0.5, 0, 0.1888], ["Sb", "4i", 0, 0, 0.2516], ["Sb", "4j", 0.5, 0, 0.0956]], "relaxed_in": "r²SCAN+rVV10", "before_relaxation": {"source": "a calculated one from the Alexandria database", "space_group": "Immm", "cell": {"a": 4.517, "b": 4.733, "c": 28.932}, "sites": [["Sr", "2a", 0, 0, 0], ["Sr", "4j", 0.5, 0, 0.3573], ["Au", "4i", 0, 0, 0.4529], ["Au", "4j", 0.5, 0, 0.1882], ["Sb", "4i", 0, 0, 0.2519], ["Sb", "4j", 0.5, 0, 0.0954]]}}, "notes_on_the_results": {"notes": ["No lower state came from starting with parallel or opposed spins.", "Its electrons could fill whole bands, but these overlap the next by at least 1.38 eV."], "on_the_method": {"known_error": "On compounds with a large volume per atom in our tests, it missed measured formation enthalpies by 0.06 eV per atom and volumes by 1.7% on average. Its competing phases and elements may have used any of our builds. Put on one zero, their energies agreed within 0.13 meV per atom in nine of ten, but about one magnetic run in fifty ended in another state."}}, "run_times": {"relaxation_and_ground_state": ["The learned potential PET-MAD, first guess at the structure, which DFT may not use (11 atoms): 19 s on 4 vCPUs (AMD EPYC).", "r²SCAN+rVV10 single point, 3 runs (11 atoms): from 14 s (120 k-points, light settings) to 19 s (35 k-points, spin-polarised) on 4 vCPUs (Intel Xeon), summing to 51 s.", "r²SCAN+rVV10 single point, 11 runs: from 5 s (11 atoms, 240 k-points, light settings) to 76 s (22 atoms, 120 k-points, spin-polarised, light settings) on 16 vCPUs, summing to 4.2 min.", "r²SCAN+rVV10 relaxation (11 atoms, 120 k-points, 6 steps): 20 s on 16 vCPUs (Intel Xeon).", "r²SCAN+rVV10 single point with band energies (11 atoms, 144 k-points, bands at 156 k-points): 15 s on 16 vCPUs (AMD EPYC).", "r²SCAN+rVV10 single point with density of states (11 atoms, 81 k-points, 648-point k-mesh for the density of states): 16 s on 16 vCPUs (AMD EPYC).", "r²SCAN+rVV10+SOC single point with density of states (11 atoms, 81 k-points, 648-point k-mesh for the density of states): 35 s on 16 vCPUs (AMD EPYC).", "Together these used 95 vCPU-minutes."]}}